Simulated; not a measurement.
{"formula": "TiTaC2", "space_group": "P4/mmm", "property": "vacancy", "of": {"defect": "Ti vacancy", "charge": 0}, "method": {"name": "r²SCAN supercell, relaxed in a fixed cell", "program": "dft", "known_error": "In 25 pure metals the vacancy's energy was 0.3 eV from the measured one on average and up to 1.1 eV off; no alloy or metallic compound was checked, and of magnetic compounds only two oxides, whose O vacancies were 0.3 and 0.9 eV too high."}, "notes": ["It is in a supercell of 68 atoms that repeats every 9.3 Å.", "In the compound the chemical potential of Ti is at most its element's, and wherever it is lower, the vacancy costs less by as much.", "The values leave out spin–orbit coupling."], "structure": {"cell": {"a": 3.115, "c": 4.391}, "sites": [["Ti", "1a", 0, 0, 0], ["Ta", "1d", 0.5, 0.5, 0.5], ["C", "1b", 0, 0, 0.5], ["C", "1c", 0.5, 0.5, 0]], "relaxed_in": "r²SCAN", "starting_structure": "an ordered model of a disordered alloy, made by putting other elements into a structure from the Materials Project or the Crystallography Open Database and relaxing it with the learned potential PET-OMat"}, "values": {"formation_energy_with_its_atom_put_in_its_element_eV": 5.95, "the_same_with_no_atom_moved_eV": 6.66, "element_as": "ω-Ti (space group P6/mmm, lower in r²SCAN than its usual form)", "change_of_net_moment_muB": 0.0}, "ground_state": {"method": "r²SCAN", "program": "dft", "energy_above_hull_meV_per_atom": 0, "magnetic_order": "none"}, "notes_on_the_results": {"notes": ["Relaxing moves the nearest atoms: 6 C by 0.08 Å outwards on average.", "A learned potential (PET-OMat) gave DFT its first guess, and found no other low minimum by pushing the atoms around this vacancy. Two further starting structures for DFT had two opposite C inside the vacancy as a dimer, which published calculations find lowest in rock-salt carbides of Ti, Zr, Hf and V, though not of Nb or Ta (Smirnova et al., arXiv:2310.04841). Those gave no lower form. Also relaxed: the same site from a starting structure with a dimer, 2.84 eV higher (its largest move is C's 2.33 Å and its shortest new contact is C–C at 1.49 Å); the same site from a starting structure with a dimer, 2.94 eV higher (its largest move is C's 2.31 Å and its shortest new contact is C–C at 1.48 Å). That comparison is only on the relaxation's coarser k-points."]}, "run_times": {"this_property": ["The learned potential PET-OMat, relaxations of a supercell with a vacancy (67 atoms, 1 defect position): 30 s on 16 vCPUs (AMD EPYC).", "r²SCAN relaxation in a fixed cell, 4 runs (3×3×3 k-mesh): from 31 s (67 atoms, 4 steps) to 55 s (67 atoms, 6 steps) on 16 vCPUs (AMD EPYC), summing to 2.8 min.", "r²SCAN single point, 9 runs: from 14 s (4 atoms, 3,570 k-points) to 2.9 min (67 atoms, 210 k-points) on 16 vCPUs (AMD EPYC), summing to 9.2 min.", "r²SCAN single point (4 atoms, 459 k-points): 9 s on 4 vCPUs (AMD EPYC).", "Together these used 3.3 vCPU-hours.", "Its runs, timed or not, include those on the perfect crystal, but not any shared ones behind its element's energy."]}}